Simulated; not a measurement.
{"defect": "interstitial In", "place": "4.6 Å into the amorphous Al₂O₃ from interface 1, amorphous InGaZn₄O₇ under amorphous Al₂O₃", "stack": "amorphous Al₂O₃ on amorphous InGaZn₄O₇", "series": ["interstitial In in a stack of amorphous Al₂O₃ on amorphous InGaZn₄O₇, by its depth at interface 2, amorphous InGaZn₄O₇ over amorphous Al₂O₃"], "model": "The clean cell has 273 atoms and is 11.0 × 11.0 Å in the plane. It repeats 14 Å of amorphous InGaZn₄O₇ and 11 Å of amorphous Al₂O₃, with no vacuum. The periodic stack has 14 Å of amorphous InGaZn₄O₇ and 11 Å of amorphous Al₂O₃, with two abrupt interfaces and no hydrogen. Both glasses were melted and quenched together, with walls to keep their cations from mixing, on the learned potential NEP89, and then annealed on the learned potential PET-MAD, while a restraint kept the layers from polarising along the normal. This one was chosen from 10 that r²SCAN relaxed, by their energies, gaps, built-in fields and odd coordinations. r²SCAN aged it by keeping whichever of 490 local disturbances lowered it, and relaxed its atoms and its period at a fixed area. The disorder of so small a cell leaves a built-in field of about 0.6 V/nm in the amorphous Al₂O₃, in r²SCAN. It is one model of many possible local structures.", "method": "Plane-wave PAW DFT in our DFT code, with waves that fade out about a cutoff of 510 eV and end at 561, the one k-point (¼, ¼, ¼) and 0.01 eV of Gaussian smearing. The meta-GGA r²SCAN and the screened hybrid HSE06 each relaxed all the atoms, at a fixed lattice. The learned potential PET-MAD, which knows no charge, relaxed 80 starts near this site and proposed 30 forms. Rough neutral single points, and then the relaxed states' orbitals, suggested which charges could be stable with the Fermi level between about -0.2 and 4.1 eV on HSE06's scale below. No charge past ±4 was tried, nor past ±2 in a cell that differs from the clean one only by an O atom or an added H. r²SCAN relaxed the likeliest forms, and some that were built by rule, with the charge +3, +2, +1 or 0. In each charge that it held, it also relaxed any new form among the lowest two that another learned potential found from those forms and 32 or more distortions. That search had two rounds, whose starts and forms are counted together, repeats included. The second had more and other distortions, and handed up to twice as many forms to r²SCAN. In the end, in the model of the images, one Gaussian and its dipole were replaced, unless that gave a lower energy, by three Gaussian charges of either sign, at the defect's centre and 4 Å above and below it, which add up to its own and are fitted to the far atoms' potential. The forms were then ranked again. HSE06 relaxed the lowest of them and further starts, with the charge +3, +2 or +1. Each charge's lowest state was then solved again, in every functional, with a free spin and a search for lower electronic states. A charge counts only if it stays at the defect. Its periodic images are removed by this study's own solution of Komsa and Pasquarello's model, with a Gaussian charge and a fitted dipole between layers of calculated permittivity, lined up at the far atoms. As a check, HSE06 relaxed each state again in a cell of twice the area, without that search. A layer's band edges are calculated apart, in the same functional on a k-mesh, and lined up by the potential at its inner atoms. They are the bulk material's, and lack a thin layer's confinement, though a monolayer's are those of the lone sheet. A crystal's have r²SCAN's shift from spin–orbit coupling, which nothing else has, and a glass's lie in the tails of its bands. No energy has vibrations or temperature.", "known_errors": "Against 10 measured levels of dangling bonds at Si and SiC under SiO₂, HSE06 was 0.58 eV off on average (28% of the gap). That failed our check, as it did no better between like cases than predicting no change. On Si its +1/0 levels were on average 0.31 eV too low (28%), and its 0/−1 levels 0.13 eV too high (12%). On SiC those of a C adatom over a second-layer C, which may not be the measured centre, were 2.01 eV too high (62%). Against 46 measured levels of main-group defects in bulk crystals, placed in the middle of such stacks' channels, HSE06 gave a value for 43, and was 0.13 eV off on average (7% of the gap). That missed our marks, but beat predicting no change between like cases. Against 24 measured levels of transition metals placed likewise, HSE06 was 0.18 eV off on average (13% of the gap). That passed our check. Against 9 measured levels in insulators, which are less surely assigned, HSE06 gave a value for 7, and was 0.54 eV off on average (8% of the insulator's calculated gap), mostly too low. That missed our marks, but beat predicting no change between like cases. Against 36 measured valence offsets at insulators, HSE06 was 0.73 eV off on average (36% of their size), mostly too low. That missed our marks, but beat predicting no change between like cases. HSE06's isotropic hyperfine couplings were a median of 22% from 9 measured ones. That missed our marks, but beat predicting no change between like cases. A 4×4 k-mesh moved r²SCAN's formation energies of seven defects by up to 0.03 eV (about 1%) in a stack on Si that is 12 Å wide, and a Si vacancy's by 0.18 eV (about 5%) in one of 11 Å. The search for forms had one round unless the method says two, and it can miss a lower one, above all in a glass. After one round, a harder search put some charge over 0.1 eV lower in r²SCAN in 18 of 70 random defects, by 0.55 eV on average (19% of those formation energies) and up to 1.3. After two, a third round did so in 8 of 50 others, by 0.47 eV on average (23% of those formation energies) and up to 1.0. A state with fewer than two unpaired electrons had our DFT code's light search for lower electronic states, and its standard one lowered none of 180 such states. In 139 defects, VASP's r²SCAN levels on the same structures differed by 0.02 eV on average (0.8% of the first layer's HSE06 gap).", "notes": ["In HSE06's charge +3 the stack has rebonded well beyond the defect, and an atom over 5 Å away has moved by over 1 Å. Its energy and levels include that rearrangement.", "In HSE06's charge +3 the atoms that have moved or rebonded reach nearly or right across the cell, so that form may need its own periodic images. ", "The defect may have further levels in its own layer's wider gap, since a charge whose orbital lies in the bands of amorphous InGaZn₄O₇ can't be kept on it here.", "At a level outside the gap of amorphous InGaZn₄O₇, one of the two charges would in time give its carrier to those bands. It stays at the defect here, since this thin cell's gap is wider or its own atoms hold it."], "conventions": "Edges, levels and orbitals count from each functional's own valence edge of amorphous InGaZn₄O₇, where that layer comes nearest to the defect. A formation energy has the Fermi level there, and exchanges atoms with tetragonal In. A solid element has its r²SCAN structure, a dense k-mesh, and no spin unless it's Cr, Mn, Fe, Co or Ni. A hybrid's energy for a metal is a doubtful zero, as the program often warned there of an unstable state, and its search lowered Co and Ni by 0.1 to 0.3 eV an atom. Atoms keep their numbers in the clean stack. The near atoms' places count from the defect's centre, with z across the layers. Each is at its periodic image nearest that, so a bond may cross the cell's edge. An IAO charge is an atom's charge in our DFT code's intrinsic atomic orbitals. A distortion includes any shift of whole layers against each other, which so small a cell can exaggerate.", "band_edges_eV": {"HSE06": {"amorphous InGaZn₄O₇": {"valence": 0.0, "conduction": 2.47}, "amorphous Al₂O₃": {"valence": -0.11, "conduction": 5.33}}, "HISS": {"amorphous InGaZn₄O₇": {"valence": 0.0, "conduction": 3.4}, "amorphous Al₂O₃": {"valence": -0.2, "conduction": 6.3}}, "TASK": {"amorphous InGaZn₄O₇": {"valence": 0.0, "conduction": 2.25}, "amorphous Al₂O₃": {"valence": -0.26, "conduction": 5.86}}, "r²SCAN": {"amorphous InGaZn₄O₇": {"valence": 0.0, "conduction": 1.32}, "amorphous Al₂O₃": {"valence": -0.14, "conduction": 4.23}}}, "lowest held charges as the Fermi level rises through the gap of amorphous InGaZn₄O₇": {"HSE06": ["+3"], "HISS": ["+3", "+1"], "TASK": ["+3", "+1"], "r²SCAN": ["+3"]}, "charge_transition_levels": [{"charges": "+3/+2", "eV": {"HSE06": 3.07, "HISS": 3.85, "TASK": 1.78, "r²SCAN": 2.07}, "against amorphous InGaZn₄O₇": {"over the conduction edge": ["HSE06", "HISS", "r²SCAN"], "in the gap": ["TASK"]}, "in_HSE06": {"both_charges_can_be_the_lowest": false, "mass_weighted_distortion_angstrom_root_u": 21.0, "note": "The two charges differ in their bonds, so the distortion and any relaxation energy include that rebonding, which may have a barrier.", "from the edges of amorphous InGaZn₄O₇, eV": {"over_valence": 3.07, "under_conduction": -0.6}, "from the edges of amorphous Al₂O₃, eV": {"over_valence": 3.19, "under_conduction": 2.25}, "at the fixed atoms of charge +2": {"vertical_level_eV": 0.53, "relaxation_energy_eV": 2.55}}}, {"charges": "+3/+1", "eV": {"HSE06": 2.54, "HISS": 3.23, "TASK": 1.58, "r²SCAN": 1.64}, "against amorphous InGaZn₄O₇": {"over the conduction edge": ["HSE06", "r²SCAN"], "in the gap": ["HISS", "TASK"]}, "in_HSE06": {"both_charges_can_be_the_lowest": true, "mass_weighted_distortion_angstrom_root_u": 20.7, "note": "The two charges differ in their bonds, so the distortion and any relaxation energy include that rebonding, which may have a barrier.", "from the edges of amorphous InGaZn₄O₇, eV": {"over_valence": 2.54, "under_conduction": -0.07}, "from the edges of amorphous Al₂O₃, eV": {"over_valence": 2.66, "under_conduction": 2.78}}}, {"charges": "+2/+1", "eV": {"HSE06": 2.01, "HISS": 2.61, "TASK": 1.37, "r²SCAN": 1.2}, "against amorphous InGaZn₄O₇": {"in the gap": ["HSE06", "HISS", "TASK", "r²SCAN"]}, "in_HSE06": {"both_charges_can_be_the_lowest": false, "mass_weighted_distortion_angstrom_root_u": 3.9, "note": "The two charges differ in their bonds, so the distortion and any relaxation energy include that rebonding, which may have a barrier.", "from the edges of amorphous InGaZn₄O₇, eV": {"over_valence": 2.01, "under_conduction": 0.46}, "from the edges of amorphous Al₂O₃, eV": {"over_valence": 2.13, "under_conduction": 3.31}, "at the fixed atoms of charge +1": {"vertical_level_eV": 0.63, "relaxation_energy_eV": 1.38}, "eV in a cell of twice the area": 1.96}}], "U = E(q+1) + E(q−1) − 2E(q), in eV, by q": {"+2": {"HSE06": -1.06, "HISS": -1.24, "TASK": -0.42, "r²SCAN": -0.87}}, "charge_states": [{"charge": "+3", "formation_energy_eV": {"HSE06": -5.82, "HISS": -7.67, "r²SCAN": -3.43}, "in_HSE06": {"net_spin_moment_mu_B": 0, "atoms": [{"atom": "In274", "bonds_angstrom": {"O207": 2.051, "O261": 2.094, "O101": 2.163, "O206": 2.254, "O256": 2.272}, "iao_charge": 1.36}, {"atom": "Ga3", "bonds_angstrom": {"O259": 1.825, "O102": 1.841, "O88": 1.866, "O140": 1.902}, "bond_angles_degrees": [87.7, 96.4, 105.9, 115.4, 115.8, 131.2], "iao_charge": 0.96, "iao_charge_in_the_clean_stack": 0.97}, {"atom": "O77", "bonds_angstrom": {"Ga9": 1.863, "Ga4": 1.868, "Zn38": 2.032}, "bond_angles_degrees": [103.9, 105.5, 130.1], "iao_charge": -0.89, "iao_charge_in_the_clean_stack": -0.79}, {"atom": "Ga9", "bonds_angstrom": {"O258": 1.8, "O247": 1.822, "O77": 1.863, "O237": 1.922}, "bond_angles_degrees": [98.3, 102.5, 112.3, 112.8, 113.3, 118.1], "iao_charge": 1.08, "iao_charge_in_the_clean_stack": 1.06}, {"atom": "O104", "bonds_angstrom": {"Al192": 1.799, "Al186": 1.881, "Zn38": 1.946}, "bond_angles_degrees": [102.9, 114.5, 125.5], "iao_charge": -1.03, "iao_charge_in_the_clean_stack": -1.06}, {"atom": "Zn24", "bonds_angstrom": {"O203": 1.897, "O255": 2.027, "O237": 2.041, "O273": 2.27}, "bond_angles_degrees": [77.2, 87.8, 93.0, 108.0, 120.9, 154.1], "iao_charge": 1.55, "iao_charge_in_the_clean_stack": 1.56}, {"atom": "O247", "bonds_angstrom": {"Al186": 1.801, "Ga9": 1.822, "Al157": 1.968}, "bond_angles_degrees": [98.4, 121.9, 135.5], "iao_charge": -0.87, "iao_charge_in_the_clean_stack": -0.96}, {"atom": "Zn38", "bonds_angstrom": {"O104": 1.946, "O118": 1.947, "O102": 1.975, "O77": 2.032}, "bond_angles_degrees": [85.7, 86.9, 100.1, 109.7, 123.3, 135.0], "iao_charge": 1.53, "iao_charge_in_the_clean_stack": 1.51}], "new_bonds_angstrom": {"Ga4–O114": 2.29, "Zn38–O77": 2.03, "O70–Al164": 1.88, "O87–Al164": 2.0, "O101–In274": 2.16, "O104–Al192": 1.8, "O127–Al172": 2.26, "O137–Al186": 2.02, "O142–Al166": 2.0, "Al157–O234": 2.02, "Al176–O236": 2.05, "Al186–O247": 1.8, "O206–In274": 2.25, "O207–In274": 2.05, "O256–In274": 2.27, "O261–In274": 2.09}, "broken_bonds_angstrom": {"Ga3–O77": 2.57, "Ga9–O104": 2.99, "Zn24–O247": 2.37, "Zn38–O269": 3.27, "Zn63–O142": 3.34, "O101–Al146": 2.97, "Al164–O206": 3.06, "Al176–O256": 2.38, "Al186–O261": 3.44, "Al192–O234": 3.81}, "largest_move_of_a_host_atom_angstrom": {"within 5 Å": 1.29, "beyond": 1.1}, "included_correction_for_periodic_images_eV": 0.91, "near_atoms_angstrom": {"In274": [0.64, -0.75, -0.46], "O206": [-1.22, -1.31, 0.68], "O207": [1.37, -0.51, 1.44], "O261": [-0.78, -0.17, -1.89], "O210": [-1.46, 1.16, 1.73], "O262": [2.42, 1.3, -0.08], "Al151": [-2.49, -0.27, 1.36], "O101": [1.79, -0.26, -2.23], "Al147": [2.22, 1.24, 1.7], "Al164": [-2.54, 0.06, -1.71], "O256": [1.17, -2.85, 0.24], "O218": [0.93, 2.6, 1.51], "Al167": [-0.69, -3.02, 0.57], "Al155": [-0.81, 2.7, 1.43], "O209": [-3.12, 0.71, -0.17], "Al192": [0.33, -0.38, -3.21], "O234": [0.59, 3.12, -1.72], "O273": [1.81, -2.87, -2.43], "Al186": [0.05, -3.42, -2.67], "O104": [-0.14, -1.98, -3.88], "Zn38": [-1.75, -1.57, -4.89], "O255": [2.86, -1.42, -4.43], "Al157": [0.47, 4.77, -2.89], "O118": [-2.92, -0.01, -5.05], "Zn24": [1.73, -3.08, -4.69], "O247": [0.09, -4.65, -3.99], "O77": [-2.29, -3.43, -5.48], "O203": [3.23, -4.24, -4.56], "O102": [-1.28, -1.27, -6.79], "Ga4": [-3.83, -3.84, -4.49], "Ga9": [-0.68, -4.35, -5.61], "O237": [0.8, -3.46, -6.46], "O258": [-1.16, 5.14, -6.46], "Ga3": [-2.44, -2.3, -7.78], "O259": [-4.19, -2.22, -7.28], "O140": [-2.21, -4.0, -8.61], "O88": [-2.03, -1.53, -9.43]}}, "higher_forms_without_the_electronic_search": {"r²SCAN": [{"eV_higher": 0.05, "net_spin_moment_mu_B": 0, "new_bonds_angstrom": {"Zn38–O77": 2.18, "O70–Al164": 1.87, "O87–Al164": 2.04, "O101–In274": 2.15, "O127–Al172": 2.28, "O142–Al166": 1.96, "Al176–O236": 1.99, "O206–In274": 2.29, "O207–In274": 2.03, "O216–In274": 2.31, "O256–In274": 2.2, "O261–In274": 2.28}, "broken_bonds_angstrom": {"Zn38–O269": 3.21, "O101–Al146": 2.87, "Al164–O206": 2.89, "Al176–O256": 2.7}}, {"eV_higher": 0.11, "net_spin_moment_mu_B": 0, "new_bonds_angstrom": {"Zn38–O77": 2.21, "O87–Al192": 2.02, "O101–In274": 2.13, "O142–Al166": 1.99, "Al176–O236": 1.83, "O207–In274": 2.01, "O216–In274": 2.15, "O256–In274": 2.19, "O261–In274": 2.25}, "broken_bonds_angstrom": {"Ga9–O104": 2.6, "Zn38–O269": 3.24, "O101–Al146": 2.8, "Al147–O229": 2.56, "Al168–O222": 2.69, "Al170–O236": 2.51, "Al176–O207": 2.9, "Al176–O256": 2.86}}, {"eV_higher": 0.63, "net_spin_moment_mu_B": 0, "new_bonds_angstrom": {"Zn38–O77": 2.2, "O70–Al164": 1.85, "O87–Al164": 1.95, "O127–Al172": 2.21, "O142–Al166": 1.97, "Al161–O218": 2.0, "O206–In274": 2.12, "O207–In274": 2.1, "O210–In274": 2.21, "O261–In274": 2.24, "O262–In274": 2.31}, "broken_bonds_angstrom": {"Ga9–O104": 2.79, "Zn38–O269": 3.15, "O101–Al146": 2.58, "Al147–O218": 2.83, "Al164–O206": 3.05, "Al176–O229": 2.53}}]}}, {"charge": "+2", "formation_energy_eV": {"HSE06": -2.75, "HISS": -3.82, "r²SCAN": -1.36}, "in_HSE06": {"net_spin_moment_mu_B": 1, "atoms": [{"atom": "In274", "bonds_angstrom": {"O207": 2.078, "O206": 2.102, "O210": 2.306, "O261": 2.495}, "bond_angles_degrees": [74.9, 82.4, 90.1, 99.5, 123.5, 131.9], "iao_charge": 0.99}, {"atom": "Zn63", "bonds_angstrom": {"O96": 1.885, "O258": 1.906, "O202": 1.927, "O128": 2.112}, "bond_angles_degrees": [88.6, 89.9, 101.3, 117.5, 122.9, 133.8], "iao_charge": 1.51, "iao_charge_in_the_clean_stack": 1.51}, {"atom": "O142", "bonds_angstrom": {"Zn48": 1.948, "Zn62": 1.954, "Al166": 1.975, "Zn45": 2.145}, "bond_angles_degrees": [91.5, 97.0, 104.4, 107.9, 124.4, 127.3], "iao_charge": -1.22, "iao_charge_in_the_clean_stack": -1.35}, {"atom": "Al164", "bonds_angstrom": {"O252": 1.795, "O209": 1.797, "O70": 1.819, "O261": 1.896, "O87": 2.031}, "iao_charge": 1.28, "iao_charge_in_the_clean_stack": 1.35}, {"atom": "O206", "bonds_angstrom": {"Al151": 1.781, "Al167": 1.821, "In274": 2.102}, "bond_angles_degrees": [98.6, 108.4, 151.3], "iao_charge": -0.88, "iao_charge_in_the_clean_stack": -0.91}], "new_bonds_angstrom": {"O70–Al164": 1.82, "O87–Al164": 2.03, "O127–Al172": 2.25, "O142–Al166": 1.97, "O206–In274": 2.1, "O207–In274": 2.08, "O210–In274": 2.31, "O261–In274": 2.49}, "broken_bonds_angstrom": {"Zn63–O142": 3.4, "Al164–O206": 3.03}, "largest_move_of_a_host_atom_angstrom": {"within 5 Å": 0.86, "beyond": 0.93}, "hirshfeld_spins": {"In274": 0.46, "O261": 0.09}, "hyperfine_couplings_MHz": [{"atom": "In274", "isotope": "In-115", "isotropic": 10615.9, "principal_values": [10528.7, 10537.4, 10781.4]}, {"atom": "O261", "isotope": "O-17", "isotropic": -88.1, "principal_values": [-116.8, -73.8, -73.7]}, {"atom": "O234", "isotope": "O-17", "isotropic": -50.6, "principal_values": [-73.0, -39.5, -39.4]}, {"atom": "O207", "isotope": "O-17", "isotropic": -46.1, "principal_values": [-62.7, -38.1, -37.7]}], "localised_orbitals": [{"eV": 1.17, "spin": "up", "filling": 1.0, "share_on_the_near_atoms": 0.89, "largest_shares": {"In274": 0.43, "O261": 0.1, "O234": 0.09}}, {"eV": 2.9, "spin": "down", "filling": 0.0, "share_on_the_near_atoms": 0.82, "largest_shares": {"In274": 0.4, "O261": 0.08, "O234": 0.07}}], "included_correction_for_periodic_images_eV": 0.46, "near_atoms_angstrom": {"In274": [-0.02, 0.07, 0.16], "O206": [-1.4, -1.41, 0.7], "O207": [1.37, -0.73, 1.47], "O261": [-0.71, -0.59, -2.15], "O210": [-1.43, 1.09, 1.67], "O262": [2.53, 1.22, -0.06], "Al192": [0.38, 0.75, -2.71], "O234": [0.53, 2.26, -1.67], "Al151": [-2.66, -0.36, 1.39], "O218": [0.94, 2.48, 1.5], "Al164": [-2.51, -0.11, -1.8], "O209": [-3.03, 0.61, -0.24], "Al167": [-0.6, -3.04, 0.5], "Al155": [-0.8, 2.7, 1.41], "Al147": [2.43, 1.05, 1.71], "O256": [1.31, -3.02, 0.24], "O101": [2.01, 0.07, -2.69], "O87": [-1.8, 1.6, -2.63], "O252": [-3.37, -1.68, -1.82], "O70": [-3.98, 0.48, -2.7], "Al166": [-3.09, 1.48, -4.06], "Zn48": [0.05, 2.63, -4.99], "O142": [-1.86, 2.38, -5.31], "Zn45": [-1.95, 0.92, -6.87], "O96": [1.16, 2.83, -6.59], "Zn62": [-3.19, 3.76, -5.7], "O258": [-1.11, 5.27, -6.49], "Zn63": [0.12, 4.16, -7.44], "O202": [1.43, 5.02, -8.55], "O128": [-1.24, 4.13, -9.06]}}, "change of HSE06's formation energy in a cell of twice the area, eV": 0.12}, {"charge": "+1", "formation_energy_eV": {"HSE06": -0.73, "HISS": -1.21, "r²SCAN": -0.16}, "in_HSE06": {"net_spin_moment_mu_B": 0, "atoms": [{"atom": "In274", "bonds_angstrom": {"O207": 2.132, "O206": 2.17, "O210": 2.49, "Al192": 2.748}, "bond_angles_degrees": [70.5, 87.8, 93.0, 125.6, 127.5, 132.4], "iao_charge": 0.69}, {"atom": "Zn63", "bonds_angstrom": {"O96": 1.884, "O258": 1.894, "O202": 1.93, "O128": 2.143}, "bond_angles_degrees": [88.2, 88.8, 100.3, 119.2, 125.3, 131.4], "iao_charge": 1.5, "iao_charge_in_the_clean_stack": 1.51}, {"atom": "O142", "bonds_angstrom": {"Zn62": 1.949, "Zn48": 1.958, "Al166": 1.981, "Zn45": 2.159}, "bond_angles_degrees": [91.4, 95.7, 105.1, 108.2, 124.3, 127.5], "iao_charge": -1.23, "iao_charge_in_the_clean_stack": -1.35}, {"atom": "Al164", "bonds_angstrom": {"O252": 1.809, "O209": 1.813, "O70": 1.814, "O261": 1.862, "O87": 2.049}, "iao_charge": 1.27, "iao_charge_in_the_clean_stack": 1.35}, {"atom": "O206", "bonds_angstrom": {"Al151": 1.757, "Al167": 1.797, "In274": 2.17}, "bond_angles_degrees": [99.6, 103.8, 155.9], "iao_charge": -0.9, "iao_charge_in_the_clean_stack": -0.91}], "new_bonds_angstrom": {"Zn38–O261": 2.26, "O70–Al164": 1.81, "O87–Al164": 2.05, "O142–Al166": 1.98, "Al192–In274": 2.75, "O206–In274": 2.17, "O207–In274": 2.13, "O210–In274": 2.49}, "broken_bonds_angstrom": {"Zn63–O142": 3.39, "Al164–O206": 3.1}, "largest_move_of_a_host_atom_angstrom": {"within 5 Å": 0.87, "beyond": 0.91}, "localised_orbitals": [{"eV": 1.26, "spin": "both", "filling": 1.0, "share_on_the_near_atoms": 0.88, "largest_shares": {"In274": 0.41, "O261": 0.09, "O234": 0.08, "O206": 0.07}}], "included_correction_for_periodic_images_eV": 0.11, "near_atoms_angstrom": {"In274": [0.0, 0.0, 0.0], "O207": [1.37, -0.71, 1.48], "O206": [-1.43, -1.45, 0.75], "O210": [-1.48, 1.07, 1.69], "Al192": [0.32, 0.72, -2.63], "O261": [-0.91, -0.67, -2.62], "O262": [2.58, 1.27, -0.06], "Al151": [-2.65, -0.37, 1.38], "O234": [0.59, 2.37, -1.78], "O218": [0.94, 2.46, 1.52], "Al155": [-0.79, 2.63, 1.41], "Al164": [-2.51, -0.12, -1.83], "O209": [-3.04, 0.59, -0.25], "Al147": [2.38, 1.07, 1.7], "Al167": [-0.6, -3.03, 0.5], "O256": [1.31, -3.0, 0.25], "O101": [2.0, 0.07, -2.7], "O87": [-1.8, 1.64, -2.6], "O252": [-3.42, -1.68, -1.78], "O70": [-3.97, 0.47, -2.73], "Al166": [-3.06, 1.48, -4.06], "Zn48": [0.09, 2.64, -4.97], "O142": [-1.82, 2.4, -5.3], "Zn45": [-1.94, 0.9, -6.85], "O96": [1.19, 2.84, -6.61], "Zn62": [-3.14, 3.78, -5.68], "O258": [-1.1, 5.29, -6.48], "Zn63": [0.14, 4.19, -7.4], "O202": [1.45, 5.01, -8.56], "O128": [-1.23, 4.15, -9.05]}}, "change of HSE06's formation energy in a cell of twice the area, eV": 0.06, "higher_forms_without_the_electronic_search": {"r²SCAN": [{"eV_higher": 0.29, "net_spin_moment_mu_B": 0, "new_bonds_angstrom": {"Zn38–O261": 2.18, "O70–Al164": 1.81, "O87–Al164": 2.08, "O127–Al172": 2.21, "O142–Al166": 1.98, "Al192–In274": 2.71, "Al193–O236": 1.9, "Al195–O206": 1.87, "O206–In274": 2.38, "O207–In274": 2.12}, "broken_bonds_angstrom": {"Al164–O206": 3.49, "Al195–O236": 2.95}}]}}], "charges_tried_and_not_held": {"r²SCAN": {"0": "an electron lay in the stack's own empty states, wholly or in part"}}, "agreement_of_the_functionals": {"formation_energies_of_one_sign": "3 of 3"}, "run_times": ["r²SCAN relaxation in our DFT code, 19 runs (273 to 274 atoms): 41 to 1,365 s each on 16 vCPUs (AMD EPYC, AMD EPYC 9755, Intel Xeon, Intel Xeon 6975P-C, Intel Xeon Platinum 8488C).", "search of the defect's forms with the learned potential PET-MAD, 2 runs (274 atoms): 483 to 518 s each on 16 vCPUs (AMD EPYC).", "r²SCAN single point with a search for lower states in our DFT code, 4 runs (273 to 274 atoms): 156 to 428 s each on 16 vCPUs (AMD EPYC, Intel Xeon).", "r²SCAN rough single points on the proposed forms in our DFT code, 5 runs (274 atoms): 118 to 568 s each on 16 vCPUs (AMD EPYC, AMD EPYC 9755, Intel Xeon, Intel Xeon 6975P-C).", "relaxations with a learned potential, and not DFT, 6 runs (274 atoms): 9 to 18 s each on one shared H100.", "r²SCAN relaxation in our DFT code, 5 runs (273 to 274 atoms): 12 to 17 s each on one H100.", "r²SCAN single point with a search for lower states in our DFT code (274 atoms): 14 s on one H100.", "HSE06 relaxation in our DFT code (273 atoms): 400 s on 16 vCPUs (AMD EPYC).", "HSE06 single point with a search for lower states in our DFT code (273 atoms): 607 s on 32 vCPUs (AMD EPYC).", "HSE06 relaxation in our DFT code, 6 runs (274 to 547 atoms): 23 to 93 s each on one H100.", "HSE06 single point with a search for lower states in our DFT code, 5 runs (274 atoms): 40 to 91 s each on one H100.", "HISS single point with a search for lower states in our DFT code, 3 runs (274 atoms): 53 to 76 s each on one H100.", "HISS single point with a search for lower states in our DFT code (273 atoms): 625 s on 32 vCPUs (AMD EPYC).", "TASK single point with a search for lower states in our DFT code, 3 runs (274 atoms): 13 to 15 s each on one H100.", "TASK single point with a search for lower states in our DFT code (273 atoms): 135 s on 16 vCPUs (AMD EPYC).", "HSE06 relaxation in our DFT code (546 atoms): 30 s on one H200."]}